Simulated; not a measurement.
{"formula": "Mg2AuAlSe4", "space_group": "I-42m", "property": "Seebeck coefficient against doping and temperature", "of": {"carriers": "electrons"}, "method": {"name": "Boltzmann equation at a constant relaxation time, on HSE06's bands with spin–orbit coupling, as our own script fitted them to its levels and r²SCAN's", "program": "The DFT code and BoltzTraP2 26.3.1", "known_error": "In our only tests with gaps over 1 eV in r²SCAN, on three oxides and TiCoSb, whose gaps reach 2.2 eV, it fell short of all 14 measured coefficients, typically by a third."}, "notes": ["BoltzTraP2 interpolated the bands from 181 k-points that symmetry leaves distinct, and misses further points near the edges by about 2 meV.", "Each mass is that of one parabolic band with as many electrons and the same conductivity or Seebeck coefficient.", "The values without an axis are for grains of all orientations side by side.", "While one sign of carrier conducts, the coefficient depends on how the relaxation time changes with energy, and not on its length. The second set of values has scattering in proportion to the density of states, which in doped crystals missed measurements by more, nearly always falling short, and sometimes had the wrong sign.", "The highest power factor is sought among the dopings of 10¹⁷ to 10²¹ per cm³ that give the coefficient the carriers' own sign, and leave the Fermi level within 0.5 eV of the gap.", "Doping only moves the Fermi level in the static crystal's bands, which is crude at 10²¹ per cm³. Phonon drag and polarons are left out, and whether the crystal can be so doped or so heated isn't calculated.", "The remaining notes are on the crystal's structure and ground state.", "The gap in r²SCAN+rVV10 is typically 20 to 30% too narrow, by our tests."], "caution": "Some of these results are doubtful; see the notes after them.", "structure": {"cell": {"a": 5.92, "c": 11.374}, "sites": [["Mg", "4d", 0, 0.5, 0.25], ["Au", "2a", 0, 0, 0], ["Al", "2b", 0, 0, 0.5], ["Se", "8i", 0.2324, 0.2324, 0.3783]], "relaxed_in": "r²SCAN+rVV10", "starting_structure": "a calculated one from the Alexandria database"}, "values": {"net_doping_per_cm3": [1e+18, 1e+19, 1e+20, 1e+21], "seebeck_coefficient_microvolt_per_K": {"300 K": [-273, -106, -28, null], "600 K": [-363, -177, -55, null], "900 K": [-418, -227, -81, null]}, "seebeck_coefficient_with_scattering_by_density_of_states_microvolt_per_K": {"300 K": [-224, -71, -11, null], "600 K": [-310, -130, -23, null], "900 K": [-362, -173, -38, null]}, "seebeck_coefficient_by_axis_microvolt_per_K": {"a": {"300 K": [-273, -106, -28, null], "600 K": [-363, -177, -55, null], "900 K": [-418, -227, -81, null]}, "c": {"300 K": [-273, -106, -28, null], "600 K": [-363, -177, -55, null], "900 K": [-417, -227, -80, null]}}, "conductivity_over_relaxation_time_1e18_per_ohm_m_s": {"300 K": [0.15, 1.5, 12, null], "600 K": [0.15, 1.4, 12, null], "900 K": [0.14, 1.3, 11, null]}, "conductivity_over_relaxation_time_by_axis_1e18_per_ohm_m_s": {"a": {"300 K": [0.16, 1.5, 12, null], "600 K": [0.15, 1.5, 12, null], "900 K": [0.14, 1.4, 12, null]}, "c": {"300 K": [0.14, 1.4, 11, null], "600 K": [0.14, 1.3, 11, null], "900 K": [0.13, 1.3, 11, null]}}, "fermi_level_above_the_conduction_band_bottom_eV": {"300 K": [-0.01, 0.09, 0.38, null], "600 K": [-0.08, 0.06, 0.37, null], "900 K": [-0.18, 0.02, 0.36, null]}, "conductivity_mass_in_electron_masses": {"300 K": [0.18, 0.19, 0.24, null], "600 K": [0.19, 0.2, 0.24, null], "900 K": [0.2, 0.21, 0.25, null]}, "seebeck_mass_in_electron_masses": {"300 K": [0.18, 0.18, 0.2, null], "600 K": [0.18, 0.18, 0.2, null], "900 K": [0.18, 0.19, 0.2, null]}, "highest_power_factor_over_relaxation_time_1e10_W_per_m_K2_s": {"300 K": 1.7, "600 K": 4.7, "900 K": 8.3}, "doping_at_that_power_factor_per_cm3": {"300 K": 6e+18, "600 K": 2e+19, "900 K": 4e+19}, "seebeck_coefficient_at_that_power_factor_microvolt_per_K": {"300 K": -137, "600 K": -135, "900 K": -136}, "gap_of_these_bands_eV": 2.21}, "ground_state": {"method": "r²SCAN+rVV10", "program": "dft", "energy_above_hull_meV_per_atom": 74, "magnetic_order": "none"}, "notes_on_the_results": {"notes": ["The bands are r²SCAN's, corrected by a fit to HSE06's own levels at 46 k-points. Near the edges the fit misses a point that is left out of it by about 6 meV, on average.", "The bands have a gap of 2.21 eV, against a gap of 1.64 eV in r²SCAN with spin–orbit coupling.", "Within 0.3 eV of their bottom, the conduction bands have minima at Γ (one valley). Near the valence band's top the fit misses one of HSE06's own levels by 27 meV.", "A null Seebeck coefficient at one doping is where the Fermi level would lie over 0.5 eV beyond the gap, which wasn't calculated."]}, "run_times": {"this_property": ["r²SCAN single point, 2 runs (8 atoms): 11 s (75 k-points) and 15 s (200 k-points) on 4 vCPUs (AMD EPYC).", "r²SCAN single point with band energies, 2 runs (8 atoms, 75 k-points): 12 s (bands at 10 k-points) and 19 s (bands at 50 k-points) on 4 vCPUs (AMD EPYC).", "r²SCAN+SOC single point with band energies, 4 runs (8 atoms, 75 k-points): from 7 s (bands at 32 k-points) to 60 s (bands at 134 k-points) on 16 vCPUs, summing to 1.8 min.", "r²SCAN+SOC single point with band energies, 3 runs (8 atoms, 75 k-points): from 29 s (bands at 3 k-points) to 37 s (bands at 5 k-points) on 4 vCPUs (Intel Xeon), summing to 1.7 min.", "Gaussian-process model of a hybrid's correction to the bands, 3 runs: 2 s each on 4 vCPUs (AMD EPYC), summing to 6 s.", "HSE06+SOC single point with band energies, 2 runs (8 atoms, 16 k-points, light settings): 66 s (bands at 23 k-points) and 2.5 min (bands at 18 k-points) on 16 vCPUs.", "BoltzTraP2, band interpolation and Boltzmann transport (8 atoms, 10 bands, 181 irreducible k-points): 7 s on 4 vCPUs (AMD EPYC).", "BoltzTraP2, band interpolation and search for valleys (8 atoms, 10 bands, 181 irreducible k-points): 7 s on 4 vCPUs (AMD EPYC).", "Together these used 97 vCPU-minutes."]}}